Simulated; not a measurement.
{"formula": "NiPt", "space_group": "P2/m", "property": "plasma frequency and Fermi velocity", "method": {"name": "r²SCAN", "program": "The DFT code and BoltzTraP2 26.3.1", "known_error": "In our tests on 28 metals, its plasma frequencies missed the measured ones by 13% in the median and were mostly too high, most of all in the magnets Fe and FeSn, at 1.7 and 2.6 times the measured."}, "notes": ["BoltzTraP2 interpolated the bands from 2626 irreducible k-points. The sums over the Fermi surface are at 300 K, without spin–orbit coupling. The plasma frequency is Drude's, unscreened. All electrons are taken to have one mean free path λ, which isn't calculated. Correlations that make electrons heavier are left out.", "These are the figures of the magnetic order that is given, and can change much with that order.", "The remaining notes are on the crystal's structure and ground state.", "r²SCAN can give a metal moments that are too large, or that the real one lacks, and can choose the wrong order."], "caution": "The crystal's structure or ground state is in some doubt; see the notes after the results.", "values": {"plasma_frequency_eV": 5.19, "rms_fermi_velocity_1e5_m_per_s": 4.61, "resistivity_times_mean_free_path_1e-16_ohm_m2": 10.2, "lowest_plasma_frequency_eV": 4.31, "highest_plasma_frequency_eV": 6.44, "resistivity_times_mean_free_path_along_best_axis_1e-16_ohm_m2": 6.54, "resistivity_times_mean_free_path_along_worst_axis_1e-16_ohm_m2": 14.7, "spin_polarisation_of_current_percent": 45}, "structure": {"cell": {"a": 6.482, "b": 2.703, "c": 9.047, "beta": 91.53}, "sites": [["Ni", "1a", 0, 0, 0], ["Ni", "1c", 0, 0, 0.5], ["Ni", "2m", 0.3384, 0, 0.3275], ["Ni", "2n", 0.3324, 0.5, 0.088], ["Pt", "2m", 0.3351, 0, 0.8485], ["Pt", "2n", 0.0193, 0.5, 0.2522], ["Pt", "2n", 0.3309, 0.5, 0.5797]], "relaxed_in": "r²SCAN", "starting_structure": "a calculated one from the Alexandria database"}, "ground_state": {"method": "r²SCAN", "program": "dft", "energy_above_hull_meV_per_atom": 29, "magnetic_order": "ferromagnetic"}, "notes_on_the_results": {"notes": ["The plasma frequency is 6.44 eV along b, 4.56 at 16° from the normal to the bc plane and 4.31 at 16° from c, with a root mean square of 5.19.", "The resistivity times λ is 6.54 × 10⁻¹⁶ Ω m² along b, 13.8 along a and 14.7 normal to the ab plane, with a harmonic mean of 10.2.", "The mean plasma frequency is 4.41 eV for the majority spin and 2.73 eV for the minority spin, which add in squares. In these sums the two spins have 0.18 and 0.46 states per eV and atom, with root-mean-square velocities of 7.33 and 2.87 × 10⁵ m/s. With one relaxation time, the current's spin polarisation is 45%, in favour of the majority spin.", "The remaining notes are on the crystal's structure and ground state.", "The crystal lies 29 meV per atom above another structure of this formula, one from the Materials Project in space group P4/mmm."]}, "run_times": {"this_property": ["r²SCAN single point with band energies, 17 runs (12 atoms, 560 k-points, spin-polarised): from 50 s (bands at 175 k-points) to 83 s (bands at 320 k-points) on 16 vCPUs (AMD EPYC), summing to 18 min.", "BoltzTraP2, band interpolation and Boltzmann transport, 4 runs (12 atoms): from 28 s (32 bands, 350 irreducible k-points) to 64 s (32 bands, 2,626 irreducible k-points) on 4 vCPUs (Intel Xeon), summing to 2.5 min.", "Together these used 5.0 vCPU-hours."]}}